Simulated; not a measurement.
{"series": "Core levels after a step on bare Al(111): SiL₄ dissociates at its bond to L", "what_changes": "the ligand L", "about": "These values are gathered from the members' own records, and the series may have further members that aren't given here. A pair of members is compared in the methods that have both. The methods disagree on it if two put it in opposite orders, each by more than any stated margin, and it's otherwise too close to tell if one is within that margin. Signs are counted likewise. A percentage is null where the mean size is within the margin. Agreement between methods doesn't show that they're right.", "quantities": [{"quantity": "Si 2p3/2 binding energy from the Fermi level, in eV", "methods_and_checks": ["Plane-wave PAW DFT in VASP 6.6.1, as the difference of total energies with and without a core hole, corrected on a surface for the hole's periodic images. Each functional takes the same structure, which r²SCAN+rVV10 in our DFT code relaxed, mostly from a learned potential's proposal. Each element's binding energies are tied to one measured line, so the functionals' agreement on their size shows little, and it's their changes between members that test them. The runs have a frozen core, and on our test molecules r²SCAN's 2p shifts of Al, Si, P and S were on average 6 to 7% larger than all-electron PySCF's, by up to 0.6 eV, and some metals' were off by as large a share or more. A small shift whose initial- and final-state parts nearly cancel can be off by a larger one. A member with unlike atoms of an element gives the sort that its note names. Unless the quantity names an element, that atom can be of another element from one member to the next, as the one that binds comes first. Outside metals each face has its own zero, its vacuum level, so a change of binding energy between faces includes that of their potentials, and spectra wouldn't show it as it stands. Members can differ in their site and coverage, and their own records have the known errors."], "members": [{"member": "Cl", "note": "2p3/2 of Si in Cl3Si, bonded to 3 Cl, and to Al of the surface; its sort is unchecked against measurements", "r²SCAN": 101.54, "RPBE": 101.46, "PBEsol": 101.51}, {"member": "H", "note": "2p3/2 of Si in SiH3, bonded to 3 H, and to Al of the surface; its sort is unchecked against measurements", "r²SCAN": 99.2, "RPBE": 99.28, "PBEsol": 99.33}], "agreement": {"margin": 0.1, "all methods": {"on_each_member's_sign": {"agree": 2, "disagree": 0}, "on_each_pair's_order": {"agree": 1, "disagree": 0}}, "RPBE against r²SCAN": {"on_each_member's_sign": {"agree": 2, "disagree": 0}, "on_each_pair's_order": {"agree": 1, "disagree": 0}, "mean_difference": 0.0, "mean_absolute_difference_as_percent_of_the_mean_size": 0.1, "mean_absolute_difference_in_changes_between_members_as_percent_of_their_mean_size": 6.8}, "PBEsol against r²SCAN": {"on_each_member's_sign": {"agree": 2, "disagree": 0}, "on_each_pair's_order": {"agree": 1, "disagree": 0}, "mean_difference": 0.05, "mean_absolute_difference_as_percent_of_the_mean_size": 0.1, "mean_absolute_difference_in_changes_between_members_as_percent_of_their_mean_size": 6.8}}}, {"quantity": "shift from the substrate's own line, of a surface atom that the species has changed, in eV", "methods_and_checks": ["Plane-wave PAW DFT in VASP 6.6.1, as the difference of total energies with and without a core hole, corrected on a surface for the hole's periodic images. Each functional takes the same structure, which r²SCAN+rVV10 in our DFT code relaxed, mostly from a learned potential's proposal. Each element's binding energies are tied to one measured line, so the functionals' agreement on their size shows little, and it's their changes between members that test them. The runs have a frozen core, and on our test molecules r²SCAN's 2p shifts of Al, Si, P and S were on average 6 to 7% larger than all-electron PySCF's, by up to 0.6 eV, and some metals' were off by as large a share or more. A small shift whose initial- and final-state parts nearly cancel can be off by a larger one. A member with unlike atoms of an element gives the sort that its note names. Unless the quantity names an element, that atom can be of another element from one member to the next, as the one that binds comes first. Outside metals each face has its own zero, its vacuum level, so a change of binding energy between faces includes that of their potentials, and spectra wouldn't show it as it stands. Members can differ in their site and coverage, and their own records have the known errors."], "members": [{"member": "Cl", "note": "2p3/2 of surface Al bonded to 6 Al, and to Cl of the species; its sort is unchecked against measurements", "r²SCAN": 0.37, "RPBE": 0.4, "PBEsol": 0.39}, {"member": "H", "note": "2p3/2 of surface Al bonded to 9 Al, and to Si of the species; its sort is unchecked against measurements", "r²SCAN": -0.22, "RPBE": -0.14, "PBEsol": -0.12}], "agreement": {"margin": 0.1, "all methods": {"on_each_member's_sign": {"agree": 2, "disagree": 0}, "on_each_pair's_order": {"agree": 1, "disagree": 0}}, "RPBE against r²SCAN": {"on_each_member's_sign": {"agree": 2, "disagree": 0}, "on_each_pair's_order": {"agree": 1, "disagree": 0}, "mean_difference": 0.055, "mean_absolute_difference_as_percent_of_the_mean_size": 18.6, "mean_absolute_difference_in_changes_between_members_as_percent_of_their_mean_size": 8.5}, "PBEsol against r²SCAN": {"on_each_member's_sign": {"agree": 2, "disagree": 0}, "on_each_pair's_order": {"agree": 1, "disagree": 0}, "mean_difference": 0.06, "mean_absolute_difference_as_percent_of_the_mean_size": 20.3, "mean_absolute_difference_in_changes_between_members_as_percent_of_their_mean_size": 13.6}}}]}